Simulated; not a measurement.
{"formula": "ZnHf(SO4)3", "space_group": "R3c", "property": "dielectric response", "method": {"name": "r²SCAN perturbation theory, at 0 K", "program": "dft"}, "notes": ["The indices and the reflectance, at normal incidence, hold well below the gap and above the vibrations, and the polarisability is by Clausius and Mossotti's relation. A single permittivity is a mean over directions, and the single index and the reflectance follow from the mean electronic permittivity. The principal indices are listed lowest first, and the birefringence is their spread.", "Tensors have x along a and y in the plane of a and b, and a Born tensor is that of the atom at its site's listed position, with a row for each direction of the field. An element's sites are numbered in the structure's order.", "The listed frequencies are harmonic, at Γ and transverse, with each degenerate set given once, and a negative one is imaginary. Stability away from Γ wasn't calculated.", "The values leave out spin–orbit coupling.", "The remaining notes are on the crystal's structure and ground state.", "The gap in r²SCAN is typically 20 to 30% too narrow, by our tests."], "structure": {"cell": {"a": 8.683, "c": 22.781}, "sites": [["Zn", "6a", 0, 0, 0.0016], ["Hf", "6a", 0, 0, 0.2086], ["S", "18b", 0.0095, 0.2933, 0.1023], ["O", "18b", 0.0334, 0.2084, 0.7596], ["O", "18b", 0.0443, 0.2155, 0.0513], ["O", "18b", 0.1573, 0.4615, 0.8216], ["O", "18b", 0.1545, 0.47, 0.1139]], "relaxed_in": "r²SCAN", "starting_structure": "a calculated one from the Materials Project"}, "values": {"static_permittivity": null, "electronic_permittivity": 2.58, "ionic_permittivity": null, "refractive_index": 1.61, "principal_refractive_indices": [1.597, 1.613, 1.613], "birefringence": 0.016, "reflectance_below_the_gap": 0.054, "electronic_polarisability_Å3_per_formula_unit": 20.5, "static_permittivity_tensor": null, "electronic_permittivity_tensor": [[2.6, 0, 0], [0, 2.6, 0], [0, 0, 2.55]], "born_charges_e": [{"site": "Zn", "mean": 2.69, "tensor": [[2.71, -0.11, 0], [0.11, 2.71, 0], [0, 0, 2.64]]}, {"site": "Hf", "mean": 5.72, "tensor": [[5.74, 0.09, 0], [-0.09, 5.74, 0], [0, 0, 5.68]]}, {"site": "S", "mean": 4.15, "tensor": [[4.42, -0.35, 0.61], [-0.39, 4.03, -0.37], [1.06, -0.03, 3.99]]}, {"site": "O1", "mean": -2.08, "tensor": [[-1.34, 0.96, 0.42], [1.1, -3.4, -1.1], [0.64, -1.35, -1.5]]}, {"site": "O2", "mean": -1.43, "tensor": [[-1.25, 0.4, 0.43], [0.36, -1.33, -0.53], [0.3, -0.53, -1.72]]}, {"site": "O3", "mean": -1.95, "tensor": [[-1.33, -0.62, -0.75], [-0.77, -2.1, -1.43], [-0.76, -1.25, -2.43]]}, {"site": "O4", "mean": -1.49, "tensor": [[-1.11, -0.49, -0.26], [-0.47, -2.23, -0.44], [-0.38, -0.6, -1.11]]}], "infrared_active_frequencies_cm-1": [-31, 68, 82, 88, 100, 105, 113, 120, 124, 129, 141, 157, 176, 178, 179, 186, 210, 248, 251, 275, 278, 294, 412, 429, 436, 441, 442, 448, 570, 579, 583, 608, 616, 618, 651, 653, 662, 969, 972, 973, 1026, 1047, 1094, 1157, 1174, 1242, 1248, 1275, 1288], "permittivity_that_each_adds": null, "other_optical_frequencies_cm-1": [-57, 111, 122, 171, 175, 211, 249, 325, 436, 446, 591, 620, 666, 1039, 1183, 1205, 1363], "highest_polar_longitudinal_frequency_cm-1": 1326}, "ground_state": {"method": "r²SCAN", "program": "dft", "energy_above_hull_meV_per_atom": 0, "magnetic_order": "none"}, "notes_on_the_results": {"notes": ["The static permittivity is too unsure to count as a result. A vibration at Γ is imaginary, at 57i cm⁻¹, so in r²SCAN the crystal would distort, unless zero-point motion or heat holds it. The ions' response holds only at a minimum. Moving the atoms along the vibration at 57i cm⁻¹ would lower the space group to R3. From the electrons and the real vibrations alone, the static permittivity would be 7.40 in the plane of a and b and 7.30 along c, with a mean of 7.36.", "The lowest optical vibration's kinetic energy is 97% O, and the highest one's 58% O and 42% S.", "By site, the lowest vibration's kinetic energy is 37% O4, 29% O1, 17% O2 and 14% O3."], "on_the_method": {"known_error": "In our tests against measurements, in r²SCAN, electronic permittivities under 5, in transition metals' compounds, were typically 10% off (4 crystals)."}}, "run_times": {"this_property": ["r²SCAN DFPT Γ-point phonons, permittivity and Born charges with their ground state (34 atoms, 25 k-points, further k-points of its own for the field's response): 93 s on 16 vCPUs (AMD EPYC)."]}}